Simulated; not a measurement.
{"formula": "HfCu9In2", "space_group": "R-3m", "property": "orbital make-up of the electronic states", "method": {"name": "r²SCAN, with Löwdin's projections of the states", "program": "our DFT code", "known_error": "In our tests on 61 crystals, our DFT code and VASP agreed within 0.05 eV on a centre and 1 point on a share nine times in ten, but another choice of orbitals often changes a share by 10 to 60% of itself, and typically moves a centre by 0.1 eV, or by 0.3 for an early metal's d and 0.7 for a metal's p."}, "notes": ["Our DFT code projects the states on free atoms' orbitals, made orthogonal by Löwdin's method, and our own script averages over energy, so counts and shares are approximate.", "A shell's centre is the mean energy of the middle 80% of its filled states, over all its element's atoms, and its marks are the means around their 10% and 90% points. Its count includes its share of the bonds, so a formally empty shell has one too.", "Energies are from the Fermi level, and states are counted down to −12 eV, or −17 for Hf 5d, In 5s and In 5p. A shell may have gaps between its marks, so its centre is a mean and needn't be a level. Weight in a distant band can pull a mark far out, and the centre too.", "Densities of states are of both spins, and are converged to about 5%, except beside narrow peaks and in dips. Those at the Fermi level are averaged over about 0.1 eV, so beside a steep edge they take in its tail.", "The rest of the states lies in shells that aren't named, such as most elements' outer s, or in no orbital, as between the atoms. Most metals' empty p shells aren't projected on, so their neighbours' counts and shares take in part of that weight.", "These states are calculated without spin–orbit coupling, which would split Hf 5d and In 5p."], "values": {"filled_shells": {"Hf 5d": {"electrons_per_atom": 3.1, "centre_eV": -2.56, "lower_mark_eV": -5.6, "upper_mark_eV": -0.2}, "Cu 3d": {"electrons_per_atom": 9.7, "centre_eV": -3.19, "lower_mark_eV": -4.6, "upper_mark_eV": -2.0}, "In 5s": {"electrons_per_atom": 1.2, "centre_eV": -6.04, "lower_mark_eV": -9.4, "upper_mark_eV": -1.2}, "In 5p": {"electrons_per_atom": 2.6, "centre_eV": -3.82, "lower_mark_eV": -7.7, "upper_mark_eV": -0.5}}, "states_at_the_fermi_level_per_eV_per_atom": 0.5, "mean_states_per_eV_per_atom_in_ranges_from_the_fermi_level": {"−1.5 to 0 eV": 0.44, "−0.3 to 0 eV": 0.49, "0 to 0.3 eV": 0.38, "0 to 1.5 eV": 0.32}, "shares_at_the_fermi_level_percent": {"Hf 5d": 26, "Cu 3d": 23, "In 5p": 18, "In 5s": 2, "the rest": 32}, "states_at_the_fermi_level_per_eV_per_atom_of_its_element": {"Hf 5d": 1.55, "Cu 3d": 0.15, "In 5s": 0.056, "In 5p": 0.54}}, "structure": {"cell": {"a": 4.899, "c": 24.11}, "sites": [["Hf", "3a", 0, 0, 0], ["Cu", "3b", 0, 0, 0.5], ["Cu", "6c", 0, 0, 0.3337], ["Cu", "18h", 0.1654, 0.8346, 0.2506], ["In", "6c", 0, 0, 0.139]], "relaxed_in": "r²SCAN", "starting_structure": "a calculated one from the Alexandria database"}, "ground_state": {"method": "r²SCAN", "program": "our DFT code", "energy_above_hull_meV_per_atom": 38, "magnetic_order": "none"}, "notes_on_the_results": {"notes": ["Within 1.5 eV of the Fermi level the density of states, per eV and atom and averaged over about 0.1 eV, is highest (0.53) at −0.45 eV. Within 1.5 eV of the Fermi level it is lowest (0.23) at +0.65 eV."]}, "run_times": {"this_property": ["Our DFT code, r²SCAN single point with density of states (12 atoms, 9×9×9 k-mesh, 16×16×16 k-mesh for the density of states): 58 s on 16 vCPUs (AMD EPYC)."]}}